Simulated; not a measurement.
{"formula": "CaYCu2Ga4", "space_group": "Amm2", "property": "electric field gradients and quadrupole couplings", "method": {"name": "r²SCAN", "program": "dft", "known_error": "In our tests on 74 crystals, 83 quadrupole couplings of various elements lay typically 10% from the measured ones, and within 25% four times in five, though small ones can be far off."}, "notes": ["The gradients are for atoms at rest. Vzz is the tensor's principal value of largest size. A coupling is the size of eQVzz/h, for the isotope's tabulated quadrupole moment Q (Stone, IAEA, INDC(NDS)-0833, 2021). A site's number counts its element's sites in the structure's order."], "caution": "Some of these results are doubtful; see the notes after them.", "structure": {"cell": {"a": 6.564, "b": 4.277, "c": 10.109}, "sites": [["Ca", "2a", 0, 0, 0], ["Y", "2b", 0.5, 0, 0.165], ["Cu", "2a", 0, 0, 0.2882], ["Cu", "2b", 0.5, 0, 0.8751], ["Ga", "4c", 0.1958, 0, 0.7144], ["Ga", "4c", 0.3062, 0, 0.4486]], "relaxed_in": "r²SCAN", "starting_structure": "a calculated one from the Open Quantum Materials Database"}, "values": {"sites": {"Ca": {"Vzz_1e21_V_per_m2": 1.03, "asymmetry": 0.18, "isotope": "43Ca", "quadrupole_coupling_size_MHz": 1.01, "highest_NQR_line_MHz": 0.216}, "Y": {"Vzz_1e21_V_per_m2": 3.26, "asymmetry": 0.33}, "Cu1": {"Vzz_1e21_V_per_m2": -1.58, "asymmetry": 0.79, "Vzz_axis": "along b", "isotope": "63Cu", "quadrupole_coupling_size_MHz": 8.4, "highest_NQR_line_MHz": 4.62}, "Cu2": {"Vzz_1e21_V_per_m2": 2.12, "asymmetry": 0.13, "Vzz_axis": "along a", "isotope": "63Cu", "quadrupole_coupling_size_MHz": 11.3, "highest_NQR_line_MHz": 5.65}, "Ga1": {"Vzz_1e21_V_per_m2": 5.83, "asymmetry": 0.31, "isotope": "69Ga", "quadrupole_coupling_size_MHz": 24.1, "highest_NQR_line_MHz": 12.2}, "Ga2": {"Vzz_1e21_V_per_m2": 3.27, "asymmetry": 0.61, "isotope": "69Ga", "quadrupole_coupling_size_MHz": 13.5, "highest_NQR_line_MHz": 7.17}}}, "ground_state": {"method": "r²SCAN", "program": "dft", "energy_above_hull_meV_per_atom": 41, "magnetic_order": "none"}, "notes_on_the_results": {"notes": ["By Löwdin's projections, Cu1's d orbitals hold 9.68 electrons, and dxy + dx²−y² − (dxz + dyz)/2 − dz² is −0.02, with z along the axis of Vzz; Cu2's d orbitals hold 9.66 electrons, and dxy + dx²−y² − (dxz + dyz)/2 − dz² is 0.00, with z along the axis of Vzz. These counts move charge from anions to cations, so they compare only between sites with like neighbours, and to about 0.03 electron. A positive imbalance makes Vzz more positive, but uneven p orbitals, which aren't counted, often outweigh it.", "At Ca, Y, Ga1 and Ga2, a coarser mesh of k-points may change the gradient by up to a quarter, or by 0.04 × 10²¹ V/m² where it is small."]}, "run_times": {"this_property": ["r²SCAN single point with electric field gradients, 2 runs (8 atoms): 25 s (1,350 k-points) and 46 s (2,880 k-points) on 16 vCPUs (AMD EPYC).", "r²SCAN single point (8 atoms, 600 k-points): 58 s on 4 vCPUs (AMD EPYC).", "Together these used 23 vCPU-minutes."]}}